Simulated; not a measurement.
{"formula": "Ba2Sr2Fe4O11", "space_group": "Cmmm", "property": "orbital make-up of the electronic states", "method": {"name": "r²SCAN+U (U = 2.5 eV on Fe), with Löwdin's projections of the states", "program": "our DFT code", "known_error": "In our tests on eleven compounds of Cr to Ni, VASP's U, which acts on other orbitals than our DFT code's, gave the d states 1 to 9 points more of the valence edge, in one made the lowest empty state another band's, and moved the d states' centre up by up to 0.4 eV and the anion's p down by up to 0.6 in the five where those were compared, while another choice of orbitals often changes a share by 10 to 60% of itself."}, "notes": ["Our DFT code projects the states on free atoms' orbitals, made orthogonal by Löwdin's method, and our own script averages over energy, so counts and shares are approximate.", "A shell's centre is the mean energy of the middle 80% of its filled states, over all its element's atoms, and its marks are the means around their 10% and 90% points. Its count includes its share of the bonds, so a formally empty shell has one too.", "What a shell has below the lowest energy that is counted, as in the 2s bands of N, O and F, is left out, so its count can be short.", "Energies are from the Fermi level, and states are counted down to −12 eV, or −17 for Ba 5p. A shell may have gaps between its marks, so its centre is a mean and needn't be a level. Weight in a distant band can pull a mark far out, and the centre too.", "The U lowers the filled states of the shell that it acts on and raises the empty ones, so these figures depend on its size.", "Densities of states are of both spins, and are converged to about 5%, except beside narrow peaks and in dips. Those at the Fermi level are averaged over about 0.1 eV, so beside a steep edge they take in its tail.", "The rest of the states lies in shells that aren't named, such as most elements' outer s, or in no orbital, as between the atoms. Most metals' empty p shells aren't projected on, so their neighbours' counts and shares take in part of that weight.", "The empty d shells of Ba and Sr are projected on for the shares, and not for the counts.", "The d shells of Ba and Sr are wide enough to take in part of the neighbours' states, so their weight at the Fermi level can be too high.", "These states are calculated without spin–orbit coupling, which would split Ba 5p.", "The remaining notes are on the crystal's structure and ground state.", "r²SCAN+U can choose the wrong magnetic order, or give one to a crystal that really has none."], "caution": "The crystal's structure or ground state is in some doubt; see the notes after the results.", "structure": {"cell": {"a": 7.928, "b": 15.663, "c": 3.902}, "sites": [["Ba", "4e", 0.25, 0.25, 0], ["Sr", "4g", 0.2653, 0, 0], ["Fe", "4j", 0, 0.1295, 0.5], ["Fe", "4j", 0, 0.3776, 0.5], ["O", "2c", 0.5, 0, 0.5], ["O", "4i", 0, 0.1066, 0], ["O", "4i", 0, 0.3788, 0], ["O", "4j", 0, 0.2522, 0.5], ["O", "8q", 0.236, 0.1142, 0.5]], "relaxed_in": "r²SCAN+U (U = 2.5 eV on Fe)", "starting_structure": "a guess, made by putting other elements into another crystal's structure, and relaxing or resizing it with learned potentials"}, "values": {"filled_shells": {"Ba 5p": {"electrons_per_atom": 5.9, "centre_eV": -10.95, "lower_mark_eV": -11.3, "upper_mark_eV": -9.3}, "Fe 3d": {"electrons_per_atom": 5.7, "centre_eV": -6.09, "lower_mark_eV": -7.4, "upper_mark_eV": -2.3}, "O 2p": {"electrons_per_atom": 5.2, "centre_eV": -2.67, "lower_mark_eV": -5.6, "upper_mark_eV": -1.1}}, "states_at_the_fermi_level_per_eV_per_atom": 0.093, "mean_states_per_eV_per_atom_in_ranges_from_the_fermi_level": {"−1.5 to 0 eV": 0.48, "−0.3 to 0 eV": 0.084, "0 to 0.3 eV": 0.081, "0 to 1.5 eV": 0.084}, "shares_at_the_fermi_level_percent": {"O 2p": 69, "Fe 3d": 24, "the rest": 6}, "states_at_the_fermi_level_per_eV_per_atom_of_its_element": {"Ba 5d": 0.002, "Sr 4d": 0.004, "Fe 3d": 0.11, "O 2p": 0.11}}, "ground_state": {"method": "r²SCAN+U", "program": "our DFT code", "energy_above_hull_meV_per_atom": 12, "magnetic_order": "antiferromagnetic"}, "notes_on_the_results": {"notes": ["Within 1.5 eV of the Fermi level the density of states, per eV and atom and averaged over about 0.1 eV, is highest (1.14) at −1.40 eV. Within 1.5 eV of the Fermi level it is lowest (0.055) at +1.05 eV.", "The remaining notes are on the crystal's structure and ground state.", "The electrons with a U may settle in several states, and this is the lowest that a search found in this cell.", "The crystal comes out as a metal with its U, which suits insulators: a U favours moments, and an order of charges or orbitals that would open a gap can be missed."]}, "run_times": {"this_property": ["Our DFT code, r²SCAN+U single point with density of states, 2 runs (38 atoms, 135 k-points, 765-point k-mesh for the density of states, spin-polarised): 2.6 to 2.7 min each on 16 vCPUs (AMD EPYC).", "Of these, the runs added for the analysis of the shells (methods run: r²SCAN+U) used 44 vCPU-minutes.", "Of these, the runs added for the analysis of the Fermi level (methods run: r²SCAN+U) used 42 vCPU-minutes.", "A calculation may also rest on runs that weren't added for it."]}}